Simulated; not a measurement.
{"material": "P6₃/mmc Ru(0001) on Fd-3m YPt₂(111)", "family": "joints between two conductors", "design": {"substrate": "YPt2", "film": "Ru", "fit": 1}, "method": "One abrupt interface between two stoichiometric slabs in vacuum, at 0 K, with the film strained to the substrate. Each crystal was relaxed beforehand in r²SCAN+rVV10 in VASP. The learned potential PET-MAD ranked its faces and endings, and with D3 chose the arrangement, and but for a ferromagnet set the film's thinning and inner displacements and each slab's far face, which DFT holds as they are. r²SCAN+rVV10 in our DFT code (PAW, 480 eV, dipole correction) relaxed up to 6 Å on each side of the interface, and the same atoms of each slab alone, for up to three pairs of endings. The values are those of the pair with the highest work of separation less what its two cuts cost in the potential.", "check_against_measurements": {"summary": "The works were compared with published values for 30 pairs. The 6 pairs of solid elements, whose values rest on estimated surface energies, were 0.27 J/m² off (root mean square), but the 24 of a metal on a carbide, nitride or boride, mostly measured as liquid drops and then raised by 28% (the median by which the solid metals' calculated surface energies exceed their liquids' measured surface tensions), were 1.3 J/m² too high on average, and their differences hardly beat predicting none (1.15 against 1.26 J/m²). The work functions of 41 faces, nearly all of elements, were 0.31 eV off, and 0.11 eV too low on average. Works between other compounds, and the distance, are unchecked. About a fifth of the library was added after this comparison: most of its magnets, ordered alloys and semimetals, every crystal of over 24 atoms, and those with Pr, Nd or a noble gas.", "properties": {"work of separation": {"bar": "missed, with an error in a change of 1.18 J/m², against a bar of 0.45 and 1.44 for predicting no change", "least_change_taken_as_resolved": "1.45 J/m²"}, "contact potential": {"bar": "missed, with an error in a change of 0.41 eV, against a bar of 0.30 and 0.82 for predicting no change", "least_change_taken_as_resolved": "0.45 eV"}}}, "known_limit": "Where a line on other endings gives only their values, their warnings weren't printed. Such an ending may have a field, charge in its bands, next to no gap or rearranged atoms, as about half of those in a test of junctions did.", "warnings": ["Nothing tests whether the two crystals would react, or whether this interface could be grown. Other faces, endings or oxygen contents can give very different values."], "substrate": {"formula": "YPt2", "space_group": "Fd-3m", "lattice_lengths_A": [7.633, 7.633, 7.633], "face": "(111)", "cells_in_the_ending": 1, "outer_planes_before_relaxing": "Pt₃, Y at 1.7 Å, Pt at 2.2 Å, Y at 2.8 Å", "bare_work_function_eV": 4.93}, "film": {"formula": "Ru", "space_group": "P6_3/mmc", "lattice_lengths_A": [2.699, 2.699, 4.267], "face": "(0001)", "cells_in_the_ending": 1, "outer_planes_before_relaxing": "Ru, Ru at 2.1 Å", "bare_work_function_eV": 5.14}, "fit": "4 cells of Ru(0001) on 1 of YPt₂(111), with [1-210] along [10-1], in 25.2 Å² and 42 atoms; the film is strained by +0.0% and +0.0% in the plane and +0.2% along its normal", "values": {"work_of_separation_J_per_m2": 4.26, "shortest_distance_across_A": 2.69, "contact_potential_eV": 0.21}, "standard_errors": {}, "definitions": {"work_of_separation_J_per_m2": "The energy to part the interface into two relaxed slabs, with the film still strained.", "shortest_distance_across_A": "The shortest distance between an atom of the substrate and one of the film.", "contact_potential_eV": "The film's work function less the substrate's, on the bare faces that join."}, "search": ["the learned potential PET-MAD, with D3's dispersion, relaxed 48 placings of 3 pairs of endings, and has a work of separation of 4.23 J/m² for this one", "YPt₂ ends, before relaxing and in one cell of its face, in Pt₃, Y at 1.7 Å, Pt at 2.2 Å, Y at 2.8 Å", "Ru ends, before relaxing and in one cell of its face, in Ru, Ru at 2.1 Å"], "other_endings": ["in the same DFT with YPt₂ ending in Y, Pt at 0.6 Å, Y at 1.1 Å, Pt₃ at 2.8 Å, which ranks 0.34 J/m² behind: contact potential +1.34 eV and work of separation 3.91 J/m²"], "bonding": "shortest distance across 2.69 Å (Ru–Pt, the film's atom first); contacts within 1.17 times their covalent radii and 0.7 Å of both atoms' shortest: Ru–Pt 35.7 per nm² at 2.69–2.75 Å", "structure": {"cell_A": [[5.397, 0.0, 0.0], [-2.699, 4.674, 0.0], [0.0, 0.0, 38.4]], "symbols": "Y Pt Y Pt Pt Pt Y Pt Y Pt Pt Pt Y Pt Y Pt Pt Pt Ru Ru Ru Ru Ru Ru Ru Ru Ru Ru Ru Ru Ru Ru Ru Ru Ru Ru Ru Ru Ru Ru Ru Ru", "substrate_atoms": 18, "positions_from_the_learned_potential_A": [[0.01, 0.0, 7.13], [-0.01, 3.11, 7.48], [2.7, 1.56, 8.27], [-1.35, 3.89, 9.76], [1.34, 3.9, 9.77], [0.0, 1.56, 9.77], [2.7, 1.56, 11.5], [0.0, 0.0, 11.96], [0.0, 3.12, 12.52], [4.06, 0.79, 14.15], [1.35, 0.76, 14.15], [2.68, 3.12, 14.14], [0.01, 3.12, 15.83], [2.7, 1.56, 16.3], [-2.69, 4.67, 17.37], [1.34, 2.34, 18.47], [-1.33, 2.34, 18.47], [0.0, 4.66, 18.47], [1.36, 2.34, 31.27], [1.36, 0.78, 29.21], [1.36, 2.34, 27.06], [1.36, 0.78, 24.95], [1.35, 2.34, 22.8], [1.34, 0.77, 20.74], [0.01, 0.0, 31.27], [2.7, 3.12, 29.21], [0.01, 0.0, 27.06], [2.71, 3.12, 24.95], [0.01, 0.0, 22.8], [2.7, 3.13, 20.73], [-1.34, 2.34, 31.27], [4.05, 0.78, 29.21], [-1.34, 2.34, 27.06], [4.05, 0.78, 24.95], [-1.34, 2.34, 22.8], [4.07, 0.77, 20.73], [2.71, 0.0, 31.27], [0.01, 3.12, 29.21], [2.71, 0.0, 27.06], [0.01, 3.12, 24.94], [0.01, 4.67, 22.8], [0.0, 3.11, 20.7]], "relaxed_positions_A": [[0.01, 0.0, 7.13], [-0.01, 3.11, 7.48], [2.7, 1.56, 8.27], [-1.35, 3.89, 9.76], [1.34, 3.9, 9.77], [0.0, 1.56, 9.77], [2.7, 1.56, 11.5], [0.0, 0.0, 11.96], [0.0, 3.12, 12.52], [4.06, 0.79, 14.16], [1.36, 0.76, 14.15], [2.68, 3.12, 14.15], [0.0, 3.11, 15.82], [2.69, 1.56, 16.32], [-2.7, 4.67, 17.35], [1.33, 2.35, 18.51], [-1.34, 2.35, 18.5], [0.0, 4.66, 18.5], [1.35, 2.34, 31.26], [1.35, 0.78, 29.21], [1.35, 2.34, 27.06], [1.36, 0.78, 24.93], [1.34, 2.34, 22.8], [1.34, 0.77, 20.75], [-0.0, 0.0, 31.26], [2.7, 3.12, 29.21], [-0.0, 0.0, 27.06], [2.71, 3.11, 24.93], [0.0, 0.0, 22.79], [2.7, 3.13, 20.75], [-1.35, 2.34, 31.26], [4.05, 0.78, 29.21], [-1.35, 2.34, 27.06], [4.06, 0.78, 24.93], [-1.34, 2.34, 22.8], [4.06, 0.77, 20.75], [2.7, 0.0, 31.26], [-0.0, 3.12, 29.21], [2.7, 0.0, 27.06], [0.01, 3.11, 24.92], [0.0, 4.67, 22.8], [0.0, 3.12, 20.71]], "largest_force_eV_per_A": 0.016}, "run_times": ["structure search with the learned potential PET-MAD and D3 (42 atoms): 110 s on 16 vCPUs (Intel Xeon).", "r²SCAN+rVV10 relaxation of a slab in our DFT code, 5 runs (18 to 42 atoms): 27 to 302 s each on 16 vCPUs (AMD EPYC, Intel Xeon).", "r²SCAN+rVV10 single point of a slab in our DFT code, 5 runs (18 to 42 atoms): 18 to 143 s each on 16 vCPUs (AMD EPYC, Intel Xeon)."]}